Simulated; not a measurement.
{"series": "The ions of Mo(NtBu)2Fₙ, in the gas", "what_changes": "the number of F ligands, n", "about": "These values are gathered from the members' own records, and the series may have further members that aren't given here. A pair of members is compared in the methods that have both. The methods disagree on it if two put it in opposite orders, each by more than any stated margin, and it's otherwise too close to tell if one is within that margin. Signs are counted likewise. A percentage is null where the mean size is within the margin. Agreement between methods doesn't show that they're right.", "quantities": [{"quantity": "the vertical ionisation energy, in eV", "methods_and_checks": ["Single points in PySCF, in a triple-zeta basis with diffuse functions (quadruple zeta for CCSD(T)), on ωB97X-D3(BJ) structures, with a shared spin–orbit shift and, unless the value is vertical, zero-point energy. A member may never have been made. The check that follows covers only the members that are marked as within it. On 24 measured vertical ionisation energies of transition metals' compounds (d⁰ and d¹⁰ halides and oxides, metallocenes and two carbonyls), ωB97M-V is off by a mean of 0.22 eV (2.3%), which passes the limit of 5% that was set beforehand, as do its trends."], "members": [{"member": "Mo(NtBu)2", "note": "The methods disagree on the spin of Mo(NtBu)2: the singlet is lower in B2GP-PLYP-D3(BJ), by up to 0.08 eV. The relaxed Mo(NtBu)2 is taken as the triplet in every method.", "ωB97M-V": 6.41, "PBE0-D3(BJ)": 6.28, "r²SCAN-D4": 6.22, "B2GP-PLYP-D3(BJ)": 6.09}, {"member": "Mo(NtBu)2F2", "note": "In the reference determinant of B2GP-PLYP-D3(BJ), Mo(NtBu)2F2⁺ at the neutral's structure is a mixture of spins (⟨S²⟩ is 1.03, against 0.75 for a pure doublet), which makes B2GP-PLYP-D3(BJ) less sure.", "ωB97M-V": 8.95, "PBE0-D3(BJ)": 8.71, "r²SCAN-D4": 8.54, "B2GP-PLYP-D3(BJ)": 9.43}], "agreement": {"margin": 0.05, "all methods": {"on_each_member's_sign": {"agree": 2, "disagree": 0}, "on_each_pair's_order": {"agree": 1, "disagree": 0}}, "PBE0-D3(BJ) against ωB97M-V": {"on_each_member's_sign": {"agree": 2, "disagree": 0}, "on_each_pair's_order": {"agree": 1, "disagree": 0}, "mean_difference": -0.185, "mean_absolute_difference_as_percent_of_the_mean_size": 2.4, "mean_absolute_difference_in_changes_between_members_as_percent_of_their_mean_size": 4.3}, "r²SCAN-D4 against ωB97M-V": {"on_each_member's_sign": {"agree": 2, "disagree": 0}, "on_each_pair's_order": {"agree": 1, "disagree": 0}, "mean_difference": -0.3, "mean_absolute_difference_as_percent_of_the_mean_size": 3.9, "mean_absolute_difference_in_changes_between_members_as_percent_of_their_mean_size": 8.7}, "B2GP-PLYP-D3(BJ) against ωB97M-V": {"on_each_member's_sign": {"agree": 2, "disagree": 0}, "on_each_pair's_order": {"agree": 1, "disagree": 0}, "mean_difference": 0.08, "mean_absolute_difference_as_percent_of_the_mean_size": 5.2, "mean_absolute_difference_in_changes_between_members_as_percent_of_their_mean_size": 31.5}}}, {"quantity": "the adiabatic ionisation energy, in eV", "methods_and_checks": ["Single points in PySCF, in a triple-zeta basis with diffuse functions (quadruple zeta for CCSD(T)), on ωB97X-D3(BJ) structures, with a shared spin–orbit shift and, unless the value is vertical, zero-point energy. A member may never have been made. Each ion has the lowest form that any start reached. Other isomers weren't searched for, and may lie lower. The check that follows covers only the members that are marked as within it. On 23 measured adiabatic ionisation energies of transition metals' compounds (small oxides, carbonyls, Cp compounds and three monofluorides), ωB97M-V is off by a mean of 0.22 eV (2.9%), which passes the limit of 5% that was set beforehand, as do its trends."], "members": [{"member": "Mo(NtBu)2", "note": "The methods disagree on the spin of Mo(NtBu)2: the singlet is lower in B2GP-PLYP-D3(BJ), by up to 0.08 eV. The relaxed Mo(NtBu)2 is taken as the triplet in every method. In B2GP-PLYP-D3(BJ) the adiabatic ionisation energy is above the vertical one, by up to 0.33 eV in electronic energy, which a method's own lowest structures and states couldn't give. These are single points on ωB97X-D3(BJ)'s, so at least one of the two values is poor there. Its own record has more doubts.", "ωB97M-V": 6.25, "PBE0-D3(BJ)": 6.14, "r²SCAN-D4": 6.13, "B2GP-PLYP-D3(BJ)": 6.45}, {"member": "Mo(NtBu)2F2", "note": "In the reference determinant of B2GP-PLYP-D3(BJ), Mo(NtBu)2F2⁺ is a mixture of spins (⟨S²⟩ is 1.04, against 0.75 for a pure doublet), which makes B2GP-PLYP-D3(BJ) less sure.", "ωB97M-V": 8.23, "PBE0-D3(BJ)": 8.0, "r²SCAN-D4": 7.86, "B2GP-PLYP-D3(BJ)": 8.69}], "agreement": {"margin": 0.05, "all methods": {"on_each_member's_sign": {"agree": 2, "disagree": 0}, "on_each_pair's_order": {"agree": 1, "disagree": 0}}, "PBE0-D3(BJ) against ωB97M-V": {"on_each_member's_sign": {"agree": 2, "disagree": 0}, "on_each_pair's_order": {"agree": 1, "disagree": 0}, "mean_difference": -0.17, "mean_absolute_difference_as_percent_of_the_mean_size": 2.3, "mean_absolute_difference_in_changes_between_members_as_percent_of_their_mean_size": 6.1}, "r²SCAN-D4 against ωB97M-V": {"on_each_member's_sign": {"agree": 2, "disagree": 0}, "on_each_pair's_order": {"agree": 1, "disagree": 0}, "mean_difference": -0.245, "mean_absolute_difference_as_percent_of_the_mean_size": 3.4, "mean_absolute_difference_in_changes_between_members_as_percent_of_their_mean_size": 12.6}, "B2GP-PLYP-D3(BJ) against ωB97M-V": {"on_each_member's_sign": {"agree": 2, "disagree": 0}, "on_each_pair's_order": {"agree": 1, "disagree": 0}, "mean_difference": 0.33, "mean_absolute_difference_as_percent_of_the_mean_size": 4.6, "mean_absolute_difference_in_changes_between_members_as_percent_of_their_mean_size": 13.1}}}, {"quantity": "the adiabatic electron affinity, in eV", "methods_and_checks": ["Single points in PySCF, in a triple-zeta basis with diffuse functions (quadruple zeta for CCSD(T)), on ωB97X-D3(BJ) structures, with a shared spin–orbit shift and, unless the value is vertical, zero-point energy. A member may never have been made. Each ion has the lowest form that any start reached. Other isomers weren't searched for, and may lie lower. The check that follows covers only the members that are marked as within it. On 36 measured adiabatic electron affinities of transition metals' compounds (mostly oxides and carbonyls, with only two halides), ωB97M-V is off by a mean of 0.20 eV (9.8%), which passes the limit of 12% that was set beforehand, as do its trends."], "members": [{"member": "Mo(NtBu)2", "note": "The methods disagree on the spin of Mo(NtBu)2: the singlet is lower in B2GP-PLYP-D3(BJ), by up to 0.08 eV. The relaxed Mo(NtBu)2 is taken as the triplet in every method.", "ωB97M-V": 1.4, "PBE0-D3(BJ)": 1.31, "r²SCAN-D4": 1.26, "B2GP-PLYP-D3(BJ)": 1.11}, {"member": "Mo(NtBu)2F2", "ωB97M-V": 1.3, "PBE0-D3(BJ)": 1.13, "r²SCAN-D4": 1.05, "B2GP-PLYP-D3(BJ)": 0.88}], "agreement": {"margin": 0.05, "all methods": {"on_each_member's_sign": {"agree": 2, "disagree": 0}, "on_each_pair's_order": {"agree": 1, "disagree": 0}}, "PBE0-D3(BJ) against ωB97M-V": {"on_each_member's_sign": {"agree": 2, "disagree": 0}, "on_each_pair's_order": {"agree": 1, "disagree": 0}, "mean_difference": -0.13, "mean_absolute_difference_as_percent_of_the_mean_size": 9.6, "mean_absolute_difference_in_changes_between_members_as_percent_of_their_mean_size": 80.0}, "r²SCAN-D4 against ωB97M-V": {"on_each_member's_sign": {"agree": 2, "disagree": 0}, "on_each_pair's_order": {"agree": 1, "disagree": 0}, "mean_difference": -0.195, "mean_absolute_difference_as_percent_of_the_mean_size": 14.4, "mean_absolute_difference_in_changes_between_members_as_percent_of_their_mean_size": 110.0}, "B2GP-PLYP-D3(BJ) against ωB97M-V": {"on_each_member's_sign": {"agree": 2, "disagree": 0}, "on_each_pair's_order": {"agree": 1, "disagree": 0}, "mean_difference": -0.355, "mean_absolute_difference_as_percent_of_the_mean_size": 26.3, "mean_absolute_difference_in_changes_between_members_as_percent_of_their_mean_size": 130.0}}}, {"quantity": "the peak of the total cross section for ionisation by electrons, in Å²", "methods_and_checks": ["The binary-encounter-Bethe (BEB) model, on PySCF's Hartree–Fock orbitals with its threshold moved to DFT's ionisation energy, or on G₀W₀'s levels from ωB97X-D3(BJ). Both have core potentials beyond Ne. On 1 measured peak cross section of a transition metal's compound, BEB on Hartree–Fock's levels is off by 0.30 Å² (2.0%), but that is too few to judge."], "members": [{"member": "Mo(NtBu)2", "note": "The methods disagree on the spin of Mo(NtBu)2: the singlet is lower in B2GP-PLYP-D3(BJ), by up to 0.08 eV. The relaxed Mo(NtBu)2 is taken as the triplet in every method.", "BEB on Hartree–Fock's levels": 29.7, "BEB on G₀W₀'s levels": 35.1}, {"member": "Mo(NtBu)2F2", "BEB on Hartree–Fock's levels": 28.8, "BEB on G₀W₀'s levels": 33.6}], "agreement": {"BEB on G₀W₀'s levels against BEB on Hartree–Fock's levels": {"on_each_member's_sign": {"agree": 2, "disagree": 0}, "on_each_pair's_order": {"agree": 1, "disagree": 0}, "mean_difference": 5.1, "mean_absolute_difference_as_percent_of_the_mean_size": 17.4, "mean_absolute_difference_in_changes_between_members_as_percent_of_their_mean_size": 66.7}}}, {"quantity": "the mean static electronic polarisability, in Å³", "methods_and_checks": ["ωB97M-V without its VV10 term, in PySCF, with all electrons in x2c-TZVPPall and diffuse functions. The polarisability is the electronic part alone, from the dipole in small static fields. The check that follows covers only the members that are marked as within it. On 16 measured polarisabilities (of hydrides, halides, three metallocenes and OsO4), ωB97M-V is off by a mean of 0.31 Å³ (3.6%), which passes the limit of 6% that was set beforehand, as do its trends."], "members": [{"member": "Mo(NtBu)2", "note": "The methods disagree on the spin of Mo(NtBu)2: the singlet is lower in B2GP-PLYP-D3(BJ), by up to 0.08 eV. The relaxed Mo(NtBu)2 is taken as the triplet in every method.", "ωB97M-V": 26.3}, {"member": "Mo(NtBu)2F2", "ωB97M-V": 23.7}]}]}